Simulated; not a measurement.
{"formula": "Hf6FeP2", "space_group": "P-62m", "property": "electric field gradients and quadrupole couplings", "method": {"name": "r²SCAN", "program": "dft", "known_error": "In our tests on 74 crystals, none a known magnet or with a U, 83 quadrupole couplings lay typically 10% from the measured ones, but small ones can be far off, and in four salts with nearly degenerate d orbitals Fe's Mössbauer splittings were mostly 1.6 to 3 times too large."}, "notes": ["The gradients are for atoms at rest. Vzz is the tensor's principal value of largest size. A coupling is the size of eQVzz/h, for the isotope's tabulated quadrupole moment Q (Stone, IAEA, INDC(NDS)-0833, 2021). A site's number counts its element's sites in the structure's order.", "Spin–orbit coupling is left out, which can move the gradients at and beside Hf. In our tests it moved some heavy elements' by next to nothing, and Bi's in Bi₂Se₃ by over half.", "The remaining notes are on the crystal's structure and ground state.", "r²SCAN puts the magnetic metals Cr, Fe and Co too low in energy beside many of their compounds, so one that has been made can seem unstable, most of all where that element is among its competing phases.", "r²SCAN can give a metal moments that are too large, or that the real one lacks, and can choose the wrong order."], "caution": "Some of these results are doubtful; see the notes after them.", "values": {"sites": {"Hf1": {"Vzz_1e21_V_per_m2": -16.6, "asymmetry": 0.56, "Vzz_axis": "at right angles to c (towards a neighbouring Fe)", "isotope": "177Hf", "quadrupole_coupling_size_MHz": 1356, "highest_NQR_line_MHz": 281}, "Hf2": {"Vzz_1e21_V_per_m2": -11.4, "asymmetry": 0.11, "Vzz_axis": "along c", "isotope": "177Hf", "quadrupole_coupling_size_MHz": 929, "highest_NQR_line_MHz": 199}, "Fe": {"Vzz_1e21_V_per_m2": 5.62, "asymmetry": 0.45}, "P": {"Vzz_1e21_V_per_m2": -1.05, "asymmetry": 0.09}}}, "structure": {"cell": {"a": 7.294, "c": 3.504}, "sites": [["Hf", "3f", 0.4131, 0, 0], ["Hf", "3g", 0.7492, 0, 0.5], ["Fe", "1a", 0, 0, 0], ["P", "2d", "1/3", "2/3", 0.5]], "relaxed_in": "r²SCAN", "starting_structure": "a calculated one from the Alexandria database"}, "ground_state": {"method": "r²SCAN", "program": "dft", "energy_above_hull_meV_per_atom": 85, "magnetic_order": "antiferromagnetic"}, "notes_on_the_results": {"notes": ["At Fe and P, a coarser mesh of k-points may change the gradient by up to a quarter, or by 0.04 × 10²¹ V/m² where it is small.", "The gradients are those of the magnetic state, whose order, uneven filling of the orbitals or slight distortion can give a site a gradient or an asymmetry that the structure's symmetry forbids. Where it makes a site's atoms differ, the largest is given. Vzz runs from −16.6 to −14.5 at Hf1 and from −11.4 to −8.1 at Hf2. An NQR line leaves out the hyperfine field of that order, which would split it.", "The remaining notes are on the crystal's structure and ground state.", "In its magnetic order, a distortion shifts atoms by up to 0.04 Å, which is averaged out in the structure that is given."]}, "run_times": {"this_property": ["r²SCAN single point with electric field gradients, 2 runs (18 atoms, spin-polarised): 2.0 min (270 k-points) and 5.3 min (600 k-points) on 16 vCPUs."]}}